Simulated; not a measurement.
{"material": "RhGe on InGaP₂(001)", "family": "semiconductors under one contact", "design": {"semiconductor": "InGaP2", "face": "(001)", "contact": "RhGe"}, "name": "RhGe on InGaP₂(001)", "semiconductor": "InGaP2", "semiconductor_face": "(001)", "contact": "RhGe", "contact_structure": "MnP type", "contact_space_group": "Pnma", "spin": "none, so any magnetic order is left out", "terminating_element": null, "segregated_element": null, "method": "Periodic cells of alternating semiconductor and contact, each with two interfaces and its own orientation of the contact, which takes the strain. The learned potential PET-MAD chose each cell's endings and arrangement. Our DFT code then relaxed all but the semiconductor's middle in r²SCAN (PAW, 480 eV). A barrier joins r²SCAN's Fermi level to the bulk's HSE06 band edges through the electrostatic potential in that middle, with spin–orbit coupling in the valence edge. It and the interface energy are means of the cell's two interfaces. The interface energy is against the bulk semiconductor and the strained contact, whose strain energy is the learned potential's, at the chemical potentials given, which are in the middle of any range that is left free, and against the pure element for any added atoms. That with no reservoir has each cell at the potentials that favour it least, of those that the two crystals allow with the difference between the two mixed elements held as given. A relaxation has settled once its forces are under 0.12 eV/Å and the next step promises under 0.03 eV, or once they are under 0.35 eV/Å and two steps have gained under 0.03 eV.", "check_against_measurements": {"summary": "The calculated electron barriers were compared with 84 published values, for cleanly laid metals and a few silicides on 16 semiconductors, and their difference between two semiconductors under one contact was 0.42 eV off (root mean square), or 0.38 eV without two partly finished cases. Diamond, SiC, GaN and ZnO were then set aside, as their barriers had been 0.6 to 1.2 eV off in separate checks of changing the contact, and on the other eleven it was 0.30 eV off, against 0.58 eV for predicting none, with barriers that were 0.16 eV too low on average, and nearly 0.4 eV on ZnS, ZnTe and CdTe. The difference between two contacts on one III–V crystal was worse than predicting none, and so was that between two nitrides or other such compounds on Si or Ge. On Ge, counting a later comparison, six of the seven contacts that were calculated under 0.35 eV measure 0.49 to 0.60. The ordered alloys, InAs, GaSb, AlSb, AlP, BP, BAs, BeTe, CdSe, the polar faces of CdS, compound contacts on any of these but Si and Ge, hole barriers, interface energies and the effect of changing the face are unchecked.", "properties": {"electron barrier": {"bar": "missed, with an error in a change of 0.42 eV, against a bar of 0.40 and 1.50 for predicting no change, once two partly finished cases are counted", "least_change_taken_as_resolved": "0.45 eV"}}, "failed": {"a barrier's change between two contacts on one III–V crystal": "an error in a change of 0.22 eV, against a bar of 0.40 and 0.17 for predicting no change", "a barrier's change between two nitrides or other such compounds on Si or Ge": "an error in a change of 0.36 eV, against a bar of 0.40 and 0.26 for predicting no change"}}, "notes": ["every interface is clean and at 0 K; the search lets the outer 3 to 4 Å of each crystal mix, which for a reactive metal can take up most or all of the contact, as that may be only 11 Å thick", "the search is short and can miss the lowest arrangement, and the barriers have no image lowering or band bending", "the k-mesh is shifted to leave out the zone's centre, so states at a band's very edge aren't sampled; a negative barrier means that the Fermi level lies in the band, and its size is rough", "VASP supplied the band edges' small steps from the k-mesh to the true extrema, and the spin–orbit shift", "the two mixed elements' chemical potentials differ as the energies of formation of InP and GaP do, or as nearly as the contact allows", "InGaP₂ is an ordered crystal, which stands for the alloy with equal parts"], "caution": "Some of these results are doubtful; see the notes after them.", "electron_barrier_eV": 0.9, "hole_barrier_eV": 0.83, "hse06_band_gap_eV": 1.73, "interface_energy_J_per_m2": 0.72, "interface_energy_with_no_reservoir_J_per_m2": 1.36, "values_are": "means over the cells", "cells_without_a_result": 0, "barrier_standard_error_eV": 0.07, "barrier_standard_error_is": "from the 0.14 eV by which such a contact's cells usually scatter", "chemical_potentials_against_the_elements_eV": {"In": -0.35, "Ga": -0.64, "P": -0.35, "Rh": -0.56, "Ge": -0.56}, "cells": [{"contact_face": "(001)", "contact_strains_percent": [2.2, 0.1], "area_angstrom2": 96.1, "formula": "Ga24Ge50In24P54Rh61", "electron_barrier_eV": 0.97, "hole_barrier_eV": 0.76, "interface_energy_J_per_m2": 0.71, "k_mesh": [6, 2, 1], "largest_force_eV_per_angstrom": 0.06, "relaxation_settled": true, "thickest_mixed_layer_angstrom": 1.7, "contact_atoms": 111, "contact_atoms_over_3.6_angstrom_from_the_semiconductors": 69, "structure_from_the_learned_potential": {"lattice_angstrom": [[4.002, 4.002, 0.0], [-12.006, 12.006, 0.0], [-4.079, 7.592, 41.314]], "species": ["Rh", "Rh", "Rh", "Rh", "Rh", "Ge", "Ge", "Ge", "Ge", "Ge", "Ge", "Ge", "Ge", "Ge", "Ge", "Rh", "Rh", "Rh", "Rh", "Rh", "Rh", "Rh", "Rh", "Rh", "Rh", "P", "P", "P", "P", "P", "In", "In", "In", "In", "In", "In", "P", "P", "P", "P", "P", "P", "Ga", "Ga", "Ga", "Ga", "Ga", "Ga", "P", "P", "P", "P", "P", "P", "In", "In", "In", "In", "In", "In", "P", "P", "P", "P", "P", "P", "Ga", "Ga", "Ga", "Ga", "Ga", "Ga", "P", "P", "P", "P", "P", "P", "In", "In", "In", "In", "In", "In", "P", "P", "P", "P", "P", "P", "Ga", "Ga", "Ga", "Ga", "Ga", "Ga", "P", "P", "P", "P", "P", "P", "In", "In", "In", "In", "In", "In", "P", "P", "P", "P", "P", "P", "Ga", "Ga", "Ga", "Ga", "Ga", "Rh", "P", "P", "P", "Ga", "P", "P", "P", "P", "Rh", "Rh", "Rh", "Rh", "Rh", "Rh", "Rh", "Rh", "Rh", "Rh", "Ge", "Ge", "Ge", "Ge", "Ge", "Ge", "Ge", "Ge", "Ge", "Ge", "Rh", "Rh", "Rh", "Rh", "Rh", "Rh", "Rh", "Rh", "Rh", "Rh", "Ge", "Ge", "Ge", "Ge", "Ge", "Ge", "Ge", "Ge", "Ge", "Ge", "Rh", "Rh", "Rh", "Rh", "Rh", "Rh", "Rh", "Rh", "Rh", "Rh", "Ge", "Ge", "Ge", "Ge", "Ge", "Ge", "Ge", "Ge", "Ge", "Ge", "Rh", "Rh", "Rh", "Rh", "Rh", "Rh", "Rh", "Rh", "Rh", "Rh", "Ge", "Ge", "Ge", "Ge", "Ge", "Ge", "Ge", "Ge", "Ge", "Ge", "Rh", "Rh", "Rh", "Rh", "Rh"], "cartesian_positions_angstrom": [[-0.739, 5.5, -15.479], [-5.43, 10.196, -15.323], [1.688, 3.019, -15.341], [-3.056, 7.85, -15.347], [-7.954, 12.723, -15.29], [-5.515, 12.642, -14.596], [1.604, 5.44, -14.643], [-0.677, 7.835, -14.544], [-3.006, 10.254, -14.482], [-7.91, 15.104, -14.449], [-2.018, 4.228, -13.927], [-6.741, 8.976, -13.576], [-9.107, 11.554, -13.55], [0.369, 1.79, -13.548], [-4.171, 6.699, -13.546], [-6.527, 11.316, -12.763], [0.438, 4.176, -12.786], [-4.255, 9.199, -12.657], [-9.286, 14.071, -12.648], [-1.696, 6.461, -12.704], [-1.803, 2.344, -12.374], [-8.935, 9.507, -12.263], [-3.889, 4.648, -12.3], [-11.089, 11.708, -12.074], [-6.186, 7.012, -12.071], [-7.265, 13.281, -11.845], [-2.217, 8.517, -11.68], [-4.469, 11.316, -11.652], [2.533, 4.14, -11.576], [-1.472, 4.419, -11.434], [-5.907, 9.328, -10.269], [-10.07, 13.515, -10.058], [-2.026, 6.473, -9.881], [-10.092, 10.41, -9.754], [2.04, 5.959, -9.724], [-6.019, 6.114, -9.558], [-7.906, 9.96, -8.542], [-0.029, 6.084, -8.318], [-8.128, 13.974, -8.341], [0.088, 2.014, -8.311], [-4.166, 9.94, -8.321], [-3.916, 6.051, -8.233], [-8.079, 8.015, -7.111], [-7.953, 11.956, -7.095], [-3.94, 4.027, -6.968], [-4.018, 8.05, -6.929], [-0.023, -0.025, -7.019], [0.019, 4.023, -7.037], [-6.009, 12.009, -5.726], [-9.984, 11.978, -5.753], [-1.97, 8.015, -5.7], [-6.067, 7.994, -5.724], [1.996, 4.02, -5.709], [-1.954, 4.003, -5.697], [-6.003, 10.005, -4.164], [-10.005, 10.005, -4.164], [-2.001, 6.003, -4.164], [-6.003, 6.003, -4.164], [-10.005, 14.007, -4.164], [-2.001, 2.001, -4.164], [-4.002, 10.005, -2.616], [-8.004, 10.005, -2.616], [0.0, 6.003, -2.616], [-4.002, 6.003, -2.616], [-8.004, 14.007, -2.616], [0.0, 2.001, -2.616], [-8.004, 8.004, -1.308], [-8.004, 12.006, -1.308], [-4.002, 4.002, -1.308], [-4.002, 8.004, -1.308], [0.0, 0.0, -1.308], [0.0, 4.002, -1.308], [-6.003, 12.006, 0.0], [-10.005, 12.006, 0.0], [-2.001, 8.004, 0.0], [-6.003, 8.004, 0.0], [2.001, 4.002, 0.0], [-2.001, 4.002, 0.0], [-6.003, 10.005, 1.549], [-10.005, 10.005, 1.549], [-2.001, 6.003, 1.549], [-6.003, 6.003, 1.549], [-10.005, 14.007, 1.549], [-2.001, 2.001, 1.549], [-4.002, 10.005, 3.098], [-8.004, 10.005, 3.098], [0.0, 6.003, 3.098], [-4.002, 6.003, 3.098], [-8.004, 14.007, 3.098], [0.0, 2.001, 3.098], [-8.004, 8.004, 4.406], [-8.004, 12.006, 4.406], [-4.002, 4.002, 4.406], [-4.002, 8.004, 4.406], [0.0, 0.0, 4.406], [0.0, 4.002, 4.406], [-6.011, 12.041, 5.693], [-10.015, 11.951, 5.734], [-1.961, 7.964, 5.725], [-6.007, 8.066, 5.622], [1.987, 3.965, 5.733], [-2.004, 3.987, 5.768], [-5.872, 6.07, 7.107], [-6.087, 10.03, 7.19], [1.947, 1.941, 7.284], [-6.019, 13.969, 7.348], [1.878, 5.95, 7.321], [-1.892, 5.987, 7.377], [-3.962, 10.169, 8.49], [-3.967, 6.337, 8.757], [-8.058, 13.781, 8.852], [-0.1, 1.896, 8.824], [-7.956, 9.981, 8.907], [0.026, 5.861, 9.088], [-3.555, 8.395, 9.882], [-7.637, 7.906, 9.955], [3.82, 3.855, 9.974], [-0.434, 3.764, 10.269], [-7.919, 11.865, 10.412], [-4.806, 5.039, 10.478], [-5.63, 7.146, 11.066], [-2.646, 4.707, 11.101], [-10.211, 11.679, 11.255], [0.576, 6.278, 11.553], [2.63, 3.619, 12.01], [-4.452, 11.12, 12.026], [-2.283, 8.384, 12.09], [-6.552, 13.686, 12.269], [-4.546, 8.735, 12.395], [-6.735, 11.267, 12.621], [-8.932, 13.303, 12.632], [0.405, 3.994, 12.591], [-1.811, 6.177, 12.654], [-4.006, 4.309, 13.057], [-1.463, 1.712, 13.123], [-6.457, 6.559, 13.198], [-8.706, 8.978, 13.385], [-11.338, 11.565, 13.387], [0.868, 1.95, 13.998], [-3.966, 6.667, 14.0], [-6.357, 9.17, 14.101], [-1.543, 4.142, 14.068], [-8.706, 11.411, 14.188], [1.213, 4.712, 14.901], [-1.135, 6.992, 14.942], [-8.444, 14.234, 15.115], [-3.594, 9.397, 15.052], [-5.956, 11.86, 15.122], [-5.144, 5.387, 15.752], [-2.807, 3.053, 15.777], [-10.009, 10.281, 15.873], [-7.512, 7.801, 15.846], [-0.424, 0.714, 15.829], [-3.128, 7.366, 16.322], [-5.568, 9.823, 16.42], [-7.974, 12.238, 16.471], [1.52, 2.748, 16.34], [-0.78, 5.014, 16.402], [-3.199, 5.001, 17.276], [-5.548, 7.356, 17.252], [-8.01, 9.782, 17.275], [-10.454, 12.287, 17.247], [-0.847, 2.64, 17.301], [-1.922, 8.612, 18.097], [-4.317, 11.032, 18.186], [-6.781, 13.481, 18.239], [2.788, 3.924, 18.122], [0.432, 6.263, 18.142], [-1.971, 6.232, 19.011], [-4.311, 8.581, 18.97], [-6.749, 11.007, 19.009], [-9.254, 13.537, 18.971], [0.397, 3.874, 19.027], [-3.972, 4.229, 19.598], [-6.305, 6.57, 19.566], [-8.764, 9.02, 19.595], [-11.249, 11.528, 19.56], [-1.614, 1.884, 19.619], [-3.93, 6.637, 20.474], [-6.319, 9.011, 20.403], [-8.781, 11.496, 20.347], [0.81, 1.901, 20.469], [-1.566, 4.276, 20.507], [-1.192, 7.001, 21.364], [-3.57, 9.373, 21.296], [-5.989, 11.802, 21.352], [-8.455, 14.268, 21.292], [1.182, 4.643, 21.367], [-5.174, 5.414, 22.208], [-7.523, 7.761, 22.153], [-10.047, 10.302, 22.111], [-0.398, 0.652, 22.203], [-2.792, 3.058, 22.259], [-3.192, 7.434, 22.792], [-5.537, 9.775, 22.739], [-8.032, 12.28, 22.676], [1.604, 2.654, 22.794], [-0.769, 5.046, 22.847], [-3.196, 5.04, 23.672], [-5.596, 7.394, 23.658], [-8.029, 9.798, 23.453], [-10.394, 12.252, 23.612], [-0.801, 2.616, 23.673], [-1.964, 8.668, 24.512], [-4.346, 11.034, 24.485], [-6.794, 13.512, 24.4], [2.878, 3.848, 24.518], [0.46, 6.275, 24.619], [-2.005, 6.288, 25.432], [-4.382, 8.627, 25.421], [-6.836, 11.08, 25.181], [-9.134, 13.43, 25.384], [0.468, 3.817, 25.433]]}, "structure_relaxed_in_r2scan": {"lattice_angstrom": [[4.002, 4.002, 0.0], [-12.006, 12.006, 0.0], [-4.084, 7.61, 41.276]], "species": ["Rh", "Rh", "Rh", "Rh", "Rh", "Ge", "Ge", "Ge", "Ge", "Ge", "Ge", "Ge", "Ge", "Ge", "Ge", "Rh", "Rh", "Rh", "Rh", "Rh", "Rh", "Rh", "Rh", "Rh", "Rh", "P", "P", "P", "P", "P", "In", "In", "In", "In", "In", "In", "P", "P", "P", "P", "P", "P", "Ga", "Ga", "Ga", "Ga", "Ga", "Ga", "P", "P", "P", "P", "P", "P", "In", "In", "In", "In", "In", "In", "P", "P", "P", "P", "P", "P", "Ga", "Ga", "Ga", "Ga", "Ga", "Ga", "P", "P", "P", "P", "P", "P", "In", "In", "In", "In", "In", "In", "P", "P", "P", "P", "P", "P", "Ga", "Ga", "Ga", "Ga", "Ga", "Ga", "P", "P", "P", "P", "P", "P", "In", "In", "In", "In", "In", "In", "P", "P", "P", "P", "P", "P", "Ga", "Ga", "Ga", "Ga", "Ga", "Rh", "P", "P", "P", "Ga", "P", "P", "P", "P", "Rh", "Rh", "Rh", "Rh", "Rh", "Rh", "Rh", "Rh", "Rh", "Rh", "Ge", "Ge", "Ge", "Ge", "Ge", "Ge", "Ge", "Ge", "Ge", "Ge", "Rh", "Rh", "Rh", "Rh", "Rh", "Rh", "Rh", "Rh", "Rh", "Rh", "Ge", "Ge", "Ge", "Ge", "Ge", "Ge", "Ge", "Ge", "Ge", "Ge", "Rh", "Rh", "Rh", "Rh", "Rh", "Rh", "Rh", "Rh", "Rh", "Rh", "Ge", "Ge", "Ge", "Ge", "Ge", "Ge", "Ge", "Ge", "Ge", "Ge", "Rh", "Rh", "Rh", "Rh", "Rh", "Rh", "Rh", "Rh", "Rh", "Rh", "Ge", "Ge", "Ge", "Ge", "Ge", "Ge", "Ge", "Ge", "Ge", "Ge", "Rh", "Rh", "Rh", "Rh", "Rh"], "cartesian_positions_angstrom": [[-0.76, 5.55, -15.457], [-5.447, 10.216, -15.295], [1.714, 3.012, -15.314], [-3.04, 7.845, -15.298], [-7.956, 12.739, -15.339], [-5.548, 12.618, -14.609], [1.588, 5.416, -14.69], [-0.673, 7.827, -14.472], [-3.037, 10.276, -14.523], [-7.896, 15.112, -14.489], [-1.96, 4.244, -13.895], [-6.751, 8.949, -13.583], [-9.08, 11.614, -13.539], [0.339, 1.772, -13.559], [-4.174, 6.691, -13.499], [-6.566, 11.262, -12.69], [0.42, 4.16, -12.753], [-4.266, 9.225, -12.655], [-9.335, 14.07, -12.618], [-1.675, 6.434, -12.604], [-1.857, 2.317, -12.408], [-9.019, 9.494, -12.318], [-3.88, 4.629, -12.231], [-11.107, 11.68, -12.108], [-6.182, 7.017, -12.019], [-7.33, 13.239, -11.832], [-2.222, 8.556, -11.66], [-4.428, 11.356, -11.688], [2.575, 4.174, -11.605], [-1.511, 4.348, -11.381], [-5.905, 9.312, -10.262], [-10.036, 13.451, -10.066], [-2.043, 6.524, -9.872], [-10.062, 10.436, -9.771], [2.038, 6.018, -9.732], [-6.05, 6.117, -9.516], [-7.894, 9.957, -8.52], [-0.039, 6.063, -8.343], [-8.103, 13.957, -8.343], [0.099, 2.005, -8.339], [-4.201, 9.928, -8.291], [-3.924, 6.035, -8.235], [-8.081, 8.019, -7.1], [-7.959, 11.948, -7.084], [-3.937, 4.002, -6.972], [-4.023, 8.027, -6.918], [-0.02, -0.038, -7.027], [0.016, 4.004, -7.046], [-6.011, 12.007, -5.718], [-9.987, 11.978, -5.749], [-1.969, 8.014, -5.7], [-6.074, 7.992, -5.718], [1.993, 4.019, -5.716], [-1.955, 3.999, -5.7], [-6.003, 10.005, -4.164], [-10.005, 10.005, -4.164], [-2.001, 6.003, -4.164], [-6.003, 6.003, -4.164], [-10.005, 14.007, -4.164], [-2.001, 2.001, -4.164], [-4.002, 10.005, -2.616], [-8.004, 10.005, -2.616], [0.0, 6.003, -2.616], [-4.002, 6.003, -2.616], [-8.004, 14.007, -2.616], [0.0, 2.001, -2.616], [-8.004, 8.004, -1.308], [-8.004, 12.006, -1.308], [-4.002, 4.002, -1.308], [-4.002, 8.004, -1.308], [0.0, 0.0, -1.308], [0.0, 4.002, -1.308], [-6.003, 12.006, 0.0], [-10.005, 12.006, 0.0], [-2.001, 8.004, 0.0], [-6.003, 8.004, 0.0], [2.001, 4.002, 0.0], [-2.001, 4.002, 0.0], [-6.003, 10.005, 1.549], [-10.005, 10.005, 1.549], [-2.001, 6.003, 1.549], [-6.003, 6.003, 1.549], [-10.005, 14.007, 1.549], [-2.001, 2.001, 1.549], [-4.002, 10.005, 3.098], [-8.004, 10.005, 3.098], [0.0, 6.003, 3.098], [-4.002, 6.003, 3.098], [-8.004, 14.007, 3.098], [0.0, 2.001, 3.098], [-8.004, 8.004, 4.406], [-8.004, 12.006, 4.406], [-4.002, 4.002, 4.406], [-4.002, 8.004, 4.406], [0.0, 0.0, 4.406], [0.0, 4.002, 4.406], [-6.008, 12.047, 5.703], [-10.017, 11.959, 5.732], [-1.969, 7.956, 5.733], [-6.012, 8.07, 5.634], [1.985, 3.982, 5.741], [-2.007, 3.988, 5.773], [-5.91, 6.068, 7.113], [-6.096, 10.034, 7.205], [1.916, 1.948, 7.279], [-6.014, 13.985, 7.349], [1.866, 5.96, 7.345], [-1.915, 5.98, 7.393], [-3.977, 10.139, 8.523], [-4.016, 6.316, 8.762], [-8.075, 13.787, 8.813], [-0.109, 1.882, 8.861], [-7.961, 9.989, 8.936], [0.005, 5.802, 9.112], [-3.516, 8.36, 9.916], [-7.602, 7.902, 9.957], [3.79, 3.828, 9.974], [-0.517, 3.713, 10.344], [-7.95, 11.919, 10.38], [-4.802, 4.998, 10.51], [-5.595, 7.136, 11.07], [-2.622, 4.754, 11.114], [-10.234, 11.667, 11.22], [0.522, 6.356, 11.511], [2.576, 3.606, 12.024], [-4.472, 11.116, 12.015], [-2.292, 8.414, 12.151], [-6.504, 13.672, 12.209], [-4.572, 8.744, 12.401], [-6.723, 11.288, 12.597], [-8.874, 13.291, 12.555], [0.402, 4.093, 12.644], [-1.778, 6.206, 12.692], [-3.99, 4.347, 13.1], [-1.425, 1.734, 13.135], [-6.497, 6.586, 13.217], [-8.663, 8.97, 13.367], [-11.326, 11.56, 13.346], [0.919, 1.945, 13.972], [-3.963, 6.708, 14.033], [-6.338, 9.2, 14.12], [-1.586, 4.151, 14.072], [-8.732, 11.425, 14.158], [1.26, 4.782, 14.977], [-1.157, 7.037, 14.956], [-8.42, 14.235, 15.088], [-3.615, 9.442, 15.102], [-5.958, 11.885, 15.085], [-5.164, 5.429, 15.765], [-2.833, 3.106, 15.823], [-10.018, 10.309, 15.873], [-7.536, 7.839, 15.85], [-0.362, 0.683, 15.797], [-3.131, 7.392, 16.356], [-5.62, 9.882, 16.422], [-7.962, 12.241, 16.442], [1.534, 2.748, 16.298], [-0.804, 5.047, 16.393], [-3.242, 5.04, 17.31], [-5.578, 7.398, 17.257], [-8.039, 9.8, 17.305], [-10.431, 12.291, 17.266], [-0.833, 2.627, 17.26], [-1.932, 8.679, 18.127], [-4.332, 11.096, 18.16], [-6.766, 13.5, 18.231], [2.83, 3.936, 18.07], [0.436, 6.271, 18.193], [-1.988, 6.292, 19.004], [-4.338, 8.651, 18.968], [-6.741, 11.041, 19.0], [-9.242, 13.575, 18.957], [0.466, 3.855, 18.983], [-3.967, 4.266, 19.614], [-6.343, 6.651, 19.574], [-8.756, 9.058, 19.623], [-11.234, 11.551, 19.562], [-1.548, 1.87, 19.598], [-3.954, 6.681, 20.448], [-6.323, 9.069, 20.425], [-8.764, 11.538, 20.35], [0.826, 1.907, 20.477], [-1.531, 4.304, 20.436], [-1.217, 6.998, 21.368], [-3.606, 9.426, 21.283], [-6.028, 11.812, 21.339], [-8.464, 14.268, 21.274], [1.198, 4.635, 21.321], [-5.202, 5.437, 22.189], [-7.556, 7.8, 22.156], [-10.067, 10.324, 22.103], [-0.391, 0.638, 22.206], [-2.78, 3.045, 22.195], [-3.241, 7.478, 22.759], [-5.563, 9.806, 22.758], [-8.044, 12.302, 22.694], [1.595, 2.66, 22.794], [-0.739, 5.014, 22.802], [-3.169, 5.065, 23.563], [-5.62, 7.411, 23.637], [-8.037, 9.842, 23.443], [-10.393, 12.276, 23.606], [-0.819, 2.614, 23.651], [-1.988, 8.693, 24.465], [-4.337, 11.096, 24.48], [-6.79, 13.556, 24.374], [2.87, 3.868, 24.523], [0.472, 6.307, 24.542], [-1.987, 6.286, 25.383], [-4.385, 8.668, 25.371], [-6.842, 11.128, 25.208], [-9.113, 13.428, 25.411], [0.432, 3.875, 25.388]]}}, {"contact_face": "(001)", "contact_strains_percent": [3.3, -3.7], "area_angstrom2": 112.1, "formula": "Ga28Ge48In29P63Rh60", "electron_barrier_eV": 0.91, "hole_barrier_eV": 0.82, "interface_energy_J_per_m2": 0.72, "rough_electron_barriers_at_the_semiconductors_upper_and_lower_faces_from_the_field_in_its_middle_eV": [0.85, 0.98], "k_mesh": [4, 2, 1], "largest_force_eV_per_angstrom": 0.055, "relaxation_settled": true, "thickest_mixed_layer_angstrom": 0.0, "contact_atoms": 108, "contact_atoms_over_3.6_angstrom_from_the_semiconductors": 64, "structure_from_the_learned_potential": {"lattice_angstrom": [[4.002, 8.004, 0.0], [-12.006, 4.002, 0.0], [-1.68, -1.592, 38.311]], "species": ["Rh", "Rh", "Rh", "Rh", "Rh", "Rh", "Ge", "Ge", "Ge", "Ge", "Ge", "Ge", "Ge", "Ge", "Ge", "Ge", "Ge", "Ge", "Rh", "Rh", "Rh", "Rh", "Rh", "Rh", "Rh", "Rh", "Rh", "Rh", "Rh", "Rh", "P", "P", "P", "P", "P", "P", "P", "P", "In", "In", "In", "In", "In", "In", "In", "In", "P", "P", "P", "P", "P", "P", "P", "Ga", "Ga", "Ga", "Ga", "Ga", "Ga", "Ga", "P", "P", "P", "P", "P", "P", "P", "In", "In", "In", "In", "In", "In", "In", "P", "P", "P", "P", "P", "P", "P", "Ga", "Ga", "Ga", "Ga", "Ga", "Ga", "Ga", "P", "P", "P", "P", "P", "P", "P", "In", "In", "In", "In", "In", "In", "In", "P", "P", "P", "P", "P", "P", "P", "Ga", "Ga", "Ga", "Ga", "Ga", "Ga", "Ga", "P", "P", "P", "P", "P", "P", "P", "In", "In", "In", "In", "In", "In", "In", "P", "P", "P", "P", "P", "P", "P", "Ga", "Ga", "Ga", "Ga", "Ga", "Ga", "Ga", "P", "P", "P", "P", "P", "P", "Rh", "Rh", "Rh", "Rh", "Rh", "Rh", "Rh", "Rh", "Rh", "Rh", "Rh", "Rh", "Ge", "Ge", "Ge", "Ge", "Ge", "Ge", "Ge", "Ge", "Ge", "Ge", "Ge", "Ge", "Rh", "Rh", "Rh", "Rh", "Rh", "Rh", "Rh", "Rh", "Rh", "Rh", "Rh", "Rh", "Ge", "Ge", "Ge", "Ge", "Ge", "Ge", "Ge", "Ge", "Ge", "Ge", "Ge", "Ge", "Rh", "Rh", "Rh", "Rh", "Rh", "Rh", "Rh", "Rh", "Rh", "Rh", "Rh", "Rh", "Ge", "Ge", "Ge", "Ge", "Ge", "Ge", "Ge", "Ge", "Ge", "Ge", "Ge", "Ge", "Rh", "Rh", "Rh", "Rh", "Rh", "Rh"], "cartesian_positions_angstrom": [[-1.792, 6.06, -15.962], [-7.138, 4.828, -15.95], [3.548, 7.389, -15.949], [-2.456, 9.359, -15.98], [-7.795, 8.064, -15.932], [-1.14, 2.678, -15.941], [-4.421, 10.685, -15.223], [-3.091, 3.978, -15.162], [-3.783, 7.339, -15.12], [1.564, 8.64, -15.127], [2.265, 5.259, -15.054], [-9.108, 6.031, -15.026], [-4.823, 1.82, -14.301], [-10.771, 3.834, -14.201], [-5.449, 5.292, -14.171], [-0.08, 6.381, -14.14], [-6.203, 8.599, -14.178], [0.4, 3.032, -14.118], [-6.8, 3.098, -13.491], [-2.09, 7.493, -13.395], [-1.577, 4.494, -13.335], [-7.478, 6.392, -13.28], [-8.193, 9.881, -13.281], [-0.857, 0.888, -13.285], [1.325, 4.838, -12.722], [-4.155, 3.677, -12.752], [-4.752, 7.36, -12.653], [0.473, 8.668, -12.633], [-5.316, 10.426, -12.636], [-10.068, 5.858, -12.614], [-3.3, 9.154, -12.331], [-2.118, 2.53, -12.203], [-3.122, 5.71, -12.133], [-8.081, 4.453, -12.128], [2.047, 7.03, -12.098], [-8.706, 7.888, -12.03], [-1.382, 8.343, -11.27], [-6.006, 4.067, -11.263], [-11.33, 3.807, -11.224], [-5.934, 6.448, -10.155], [-5.876, 9.419, -10.145], [-9.984, 6.274, -9.946], [1.993, 5.623, -9.922], [-2.056, 6.228, -9.831], [-2.002, 2.22, -9.741], [-6.042, 2.199, -9.593], [-7.926, 9.926, -8.476], [-7.938, 6.038, -8.468], [0.001, 5.958, -8.352], [0.05, 2.033, -8.307], [-4.08, 6.046, -8.318], [-4.134, 9.966, -8.297], [-3.962, 2.038, -8.198], [-8.045, 4.046, -7.099], [-7.989, 7.976, -7.074], [-4.01, 4.092, -6.963], [-4.012, 7.999, -6.975], [0.03, -0.074, -7.098], [-0.011, 4.011, -6.965], [0.037, 7.96, -6.996], [-10.012, 4.009, -5.742], [-9.984, 8.005, -5.727], [-6.045, 4.005, -5.731], [-6.024, 8.001, -5.702], [2.047, 7.986, -5.74], [-2.005, 4.013, -5.687], [-1.982, 7.999, -5.714], [-6.003, 10.005, -4.164], [-10.005, 6.003, -4.164], [-6.003, 2.001, -4.164], [-6.003, 6.003, -4.164], [2.001, 6.003, -4.164], [-2.001, 2.001, -4.164], [-2.001, 6.003, -4.164], [-4.002, 10.005, -2.616], [-8.004, 6.003, -2.616], [-4.002, 2.001, -2.616], [-4.002, 6.003, -2.616], [-8.004, 10.005, -2.616], [0.0, 2.001, -2.616], [0.0, 6.003, -2.616], [-8.004, 4.002, -1.308], [-8.004, 8.004, -1.308], [-4.002, 4.002, -1.308], [-4.002, 8.004, -1.308], [0.0, 0.0, -1.308], [0.0, 4.002, -1.308], [0.0, 8.004, -1.308], [-10.005, 4.002, 0.0], [-10.005, 8.004, 0.0], [-6.003, 4.002, 0.0], [-6.003, 8.004, 0.0], [2.001, 8.004, 0.0], [-2.001, 4.002, 0.0], [-2.001, 8.004, 0.0], [-6.003, 10.005, 1.549], [-10.005, 6.003, 1.549], [-6.003, 2.001, 1.549], [-6.003, 6.003, 1.549], [2.001, 6.003, 1.549], [-2.001, 2.001, 1.549], [-2.001, 6.003, 1.549], [-4.002, 10.005, 3.098], [-8.004, 6.003, 3.098], [-4.002, 2.001, 3.098], [-4.002, 6.003, 3.098], [-8.004, 10.005, 3.098], [0.0, 2.001, 3.098], [0.0, 6.003, 3.098], [-8.004, 4.002, 4.406], [-8.004, 8.004, 4.406], [-4.002, 4.002, 4.406], [-4.002, 8.004, 4.406], [0.0, 0.0, 4.406], [0.0, 4.002, 4.406], [0.0, 8.004, 4.406], [-10.036, 3.999, 5.727], [-9.982, 8.127, 5.737], [-5.996, 3.976, 5.688], [-6.028, 7.995, 5.681], [2.013, 8.04, 5.748], [-1.991, 3.912, 5.723], [-1.992, 7.933, 5.697], [-5.888, 1.95, 7.186], [-5.988, 5.996, 7.199], [-10.009, 6.083, 7.18], [-6.185, 9.957, 7.261], [-1.942, 5.909, 7.237], [-1.95, 1.979, 7.411], [2.019, 6.124, 7.402], [-4.032, 9.879, 8.53], [-8.0, 5.931, 8.697], [-3.998, 5.824, 8.734], [-0.03, 6.007, 8.877], [-4.017, 1.917, 8.92], [0.137, 2.173, 8.89], [-8.002, 10.473, 9.085], [-8.245, 3.842, 9.718], [-4.004, 7.921, 9.777], [-4.397, 3.915, 10.188], [-10.992, 4.392, 10.226], [0.436, 4.101, 10.231], [-0.125, 7.906, 10.297], [-8.394, 6.744, 10.951], [-5.902, 7.598, 11.226], [-8.588, 10.066, 11.222], [-6.582, 3.865, 11.402], [-2.286, 8.309, 11.496], [-2.287, 4.79, 11.613], [-1.111, 1.502, 11.681], [-9.062, 4.527, 11.994], [2.114, 4.357, 12.003], [1.571, 7.569, 12.076], [-3.113, 2.65, 12.12], [-3.855, 6.469, 12.172], [-4.431, 9.286, 12.213], [-7.795, 11.878, 12.603], [-6.524, 5.787, 12.621], [-0.57, 3.581, 12.608], [-1.211, 6.629, 12.681], [-7.195, 8.86, 12.656], [-5.86, 2.192, 12.768], [-10.508, 6.171, 13.318], [-4.526, 4.328, 13.49], [-5.802, 10.78, 13.602], [0.11, 8.814, 13.6], [0.82, 5.637, 13.614], [-5.169, 7.669, 13.833], [-8.169, 5.068, 14.344], [-8.849, 8.343, 14.413], [-2.122, 3.043, 14.486], [2.604, 7.707, 14.511], [-2.749, 6.426, 14.548], [-3.377, 9.793, 14.59], [-0.123, 1.792, 15.204], [-6.179, 3.949, 15.288], [-1.474, 8.444, 15.363], [-7.486, 10.37, 15.324], [-0.816, 5.096, 15.337], [-6.865, 7.17, 15.379], [-9.498, 6.432, 15.847], [1.843, 5.772, 15.912], [-3.501, 4.493, 15.851], [-2.821, 1.125, 15.893], [-4.131, 7.832, 16.03], [-8.841, 3.2, 15.914], [-10.844, 4.38, 16.756], [0.549, 3.661, 16.775], [-4.824, 2.428, 16.746], [-0.12, 7.007, 16.807], [-5.455, 5.758, 16.826], [-6.115, 9.078, 16.852], [-7.879, 6.895, 17.68], [-8.51, 10.206, 17.682], [-1.851, 4.86, 17.648], [-1.202, 1.558, 17.658], [-2.468, 8.245, 17.785], [-7.194, 3.611, 17.661], [-9.176, 4.843, 18.533], [-9.829, 8.13, 18.548], [-3.17, 2.831, 18.524], [1.522, 7.436, 18.549], [-3.793, 6.114, 18.56], [-4.48, 9.522, 18.589], [-11.837, 4.156, 19.103], [-0.494, 3.466, 19.133], [-5.837, 2.229, 19.137], [-1.121, 6.72, 19.145], [-6.479, 5.491, 19.142], [-7.151, 8.815, 19.166], [-10.539, 6.229, 20.027], [0.834, 5.524, 20.048], [-4.502, 4.238, 20.033], [0.136, 8.892, 19.943], [-5.162, 7.564, 19.99], [-5.855, 10.938, 20.015], [-8.142, 5.081, 20.862], [-8.794, 8.394, 20.905], [-2.145, 3.012, 20.896], [2.514, 7.711, 20.864], [-2.765, 6.346, 20.893], [-3.472, 9.758, 20.928], [-6.822, 7.139, 21.775], [-7.499, 10.581, 21.792], [-0.797, 5.079, 21.861], [-0.164, 1.777, 21.798], [-1.484, 8.466, 21.721], [-6.162, 3.852, 21.809]]}, "structure_relaxed_in_r2scan": {"lattice_angstrom": [[4.002, 8.004, 0.0], [-12.006, 4.002, 0.0], [-1.729, -1.589, 38.301]], "species": ["Rh", "Rh", "Rh", "Rh", "Rh", "Rh", "Ge", "Ge", "Ge", "Ge", "Ge", "Ge", "Ge", "Ge", "Ge", "Ge", "Ge", "Ge", "Rh", "Rh", "Rh", "Rh", "Rh", "Rh", "Rh", "Rh", "Rh", "Rh", "Rh", "Rh", "P", "P", "P", "P", "P", "P", "P", "P", "In", "In", "In", "In", "In", "In", "In", "In", "P", "P", "P", "P", "P", "P", "P", "Ga", "Ga", "Ga", "Ga", "Ga", "Ga", "Ga", "P", "P", "P", "P", "P", "P", "P", "In", "In", "In", "In", "In", "In", "In", "P", "P", "P", "P", "P", "P", "P", "Ga", "Ga", "Ga", "Ga", "Ga", "Ga", "Ga", "P", "P", "P", "P", "P", "P", "P", "In", "In", "In", "In", "In", "In", "In", "P", "P", "P", "P", "P", "P", "P", "Ga", "Ga", "Ga", "Ga", "Ga", "Ga", "Ga", "P", "P", "P", "P", "P", "P", "P", "In", "In", "In", "In", "In", "In", "In", "P", "P", "P", "P", "P", "P", "P", "Ga", "Ga", "Ga", "Ga", "Ga", "Ga", "Ga", "P", "P", "P", "P", "P", "P", "Rh", "Rh", "Rh", "Rh", "Rh", "Rh", "Rh", "Rh", "Rh", "Rh", "Rh", "Rh", "Ge", "Ge", "Ge", "Ge", "Ge", "Ge", "Ge", "Ge", "Ge", "Ge", "Ge", "Ge", "Rh", "Rh", "Rh", "Rh", "Rh", "Rh", "Rh", "Rh", "Rh", "Rh", "Rh", "Rh", "Ge", "Ge", "Ge", "Ge", "Ge", "Ge", "Ge", "Ge", "Ge", "Ge", "Ge", "Ge", "Rh", "Rh", "Rh", "Rh", "Rh", "Rh", "Rh", "Rh", "Rh", "Rh", "Rh", "Rh", "Ge", "Ge", "Ge", "Ge", "Ge", "Ge", "Ge", "Ge", "Ge", "Ge", "Ge", "Ge", "Rh", "Rh", "Rh", "Rh", "Rh", "Rh"], "cartesian_positions_angstrom": [[-1.772, 6.072, -15.917], [-7.104, 4.733, -15.945], [3.569, 7.402, -15.922], [-2.444, 9.38, -15.963], [-7.782, 8.071, -15.941], [-1.106, 2.666, -15.945], [-4.411, 10.671, -15.169], [-3.026, 3.995, -15.172], [-3.766, 7.344, -15.133], [1.598, 8.64, -15.128], [2.326, 5.299, -15.024], [-9.071, 6.012, -15.107], [-4.805, 1.806, -14.3], [-10.719, 3.875, -14.194], [-5.388, 5.261, -14.205], [-0.047, 6.371, -14.114], [-6.207, 8.552, -14.177], [0.434, 3.058, -14.141], [-6.765, 3.152, -13.404], [-2.091, 7.486, -13.361], [-1.544, 4.505, -13.282], [-7.43, 6.263, -13.308], [-8.13, 9.936, -13.173], [-0.826, 0.887, -13.254], [1.404, 4.817, -12.691], [-4.1, 3.634, -12.733], [-4.734, 7.382, -12.599], [0.501, 8.681, -12.591], [-5.292, 10.352, -12.634], [-10.022, 5.901, -12.658], [-3.278, 9.157, -12.314], [-2.063, 2.525, -12.172], [-3.157, 5.69, -12.126], [-8.238, 4.404, -12.083], [2.031, 7.02, -12.065], [-8.532, 7.874, -12.199], [-1.355, 8.322, -11.242], [-6.037, 4.047, -11.276], [-11.234, 3.876, -11.231], [-5.958, 6.408, -10.167], [-5.898, 9.382, -10.186], [-10.066, 6.472, -9.988], [1.941, 5.561, -9.876], [-2.083, 6.223, -9.813], [-2.014, 2.168, -9.716], [-6.049, 2.2, -9.58], [-7.932, 9.937, -8.498], [-7.985, 6.052, -8.496], [-0.039, 5.97, -8.319], [0.04, 2.024, -8.29], [-4.109, 6.037, -8.308], [-4.16, 9.955, -8.312], [-3.984, 2.033, -8.179], [-8.065, 4.055, -7.127], [-7.994, 7.974, -7.093], [-4.027, 4.085, -6.956], [-4.03, 7.997, -6.977], [0.03, -0.077, -7.102], [-0.03, 4.01, -6.956], [0.011, 7.96, -6.977], [-10.014, 4.009, -5.74], [-9.988, 8.007, -5.729], [-6.07, 4.008, -5.734], [-6.039, 8.004, -5.697], [2.041, 7.986, -5.739], [-2.024, 4.012, -5.676], [-2.005, 8.002, -5.702], [-6.003, 10.005, -4.164], [-10.005, 6.003, -4.164], [-6.003, 2.001, -4.164], [-6.003, 6.003, -4.164], [2.001, 6.003, -4.164], [-2.001, 2.001, -4.164], [-2.001, 6.003, -4.164], [-4.002, 10.005, -2.616], [-8.004, 6.003, -2.616], [-4.002, 2.001, -2.616], [-4.002, 6.003, -2.616], [-8.004, 10.005, -2.616], [0.0, 2.001, -2.616], [0.0, 6.003, -2.616], [-8.004, 4.002, -1.308], [-8.004, 8.004, -1.308], [-4.002, 4.002, -1.308], [-4.002, 8.004, -1.308], [0.0, 0.0, -1.308], [0.0, 4.002, -1.308], [0.0, 8.004, -1.308], [-10.005, 4.002, 0.0], [-10.005, 8.004, 0.0], [-6.003, 4.002, 0.0], [-6.003, 8.004, 0.0], [2.001, 8.004, 0.0], [-2.001, 4.002, 0.0], [-2.001, 8.004, 0.0], [-6.003, 10.005, 1.549], [-10.005, 6.003, 1.549], [-6.003, 2.001, 1.549], [-6.003, 6.003, 1.549], [2.001, 6.003, 1.549], [-2.001, 2.001, 1.549], [-2.001, 6.003, 1.549], [-4.002, 10.005, 3.098], [-8.004, 6.003, 3.098], [-4.002, 2.001, 3.098], [-4.002, 6.003, 3.098], [-8.004, 10.005, 3.098], [0.0, 2.001, 3.098], [0.0, 6.003, 3.098], [-8.004, 4.002, 4.406], [-8.004, 8.004, 4.406], [-4.002, 4.002, 4.406], [-4.002, 8.004, 4.406], [0.0, 0.0, 4.406], [0.0, 4.002, 4.406], [0.0, 8.004, 4.406], [-10.028, 4.011, 5.732], [-9.981, 8.13, 5.738], [-5.998, 3.984, 5.687], [-6.025, 8.018, 5.679], [2.01, 8.038, 5.746], [-1.994, 3.915, 5.718], [-1.995, 7.941, 5.697], [-5.901, 1.958, 7.188], [-5.978, 6.013, 7.18], [-10.006, 6.092, 7.196], [-6.16, 9.973, 7.272], [-1.925, 5.91, 7.225], [-1.948, 1.978, 7.402], [2.029, 6.125, 7.41], [-4.019, 9.89, 8.571], [-7.973, 5.98, 8.701], [-3.992, 5.849, 8.713], [-0.027, 5.993, 8.881], [-4.022, 1.906, 8.902], [0.128, 2.173, 8.896], [-7.995, 10.483, 9.079], [-8.244, 3.889, 9.72], [-3.966, 7.918, 9.806], [-4.356, 3.931, 10.156], [-10.985, 4.404, 10.241], [0.4, 4.09, 10.263], [-0.127, 7.906, 10.293], [-8.373, 6.781, 10.965], [-5.892, 7.585, 11.231], [-8.581, 10.04, 11.216], [-6.543, 3.899, 11.411], [-2.285, 8.323, 11.503], [-2.214, 4.813, 11.606], [-1.157, 1.488, 11.71], [-9.067, 4.593, 11.991], [2.11, 4.361, 12.008], [1.554, 7.526, 12.084], [-3.11, 2.693, 12.117], [-3.85, 6.411, 12.189], [-4.422, 9.238, 12.232], [-7.807, 11.869, 12.568], [-6.525, 5.788, 12.65], [-0.554, 3.569, 12.605], [-1.206, 6.633, 12.673], [-7.186, 8.868, 12.657], [-5.862, 2.2, 12.772], [-10.496, 6.204, 13.396], [-4.516, 4.325, 13.553], [-5.777, 10.795, 13.589], [0.147, 8.861, 13.611], [0.828, 5.632, 13.652], [-5.182, 7.655, 13.852], [-8.198, 5.08, 14.385], [-8.829, 8.37, 14.448], [-2.131, 3.058, 14.518], [2.607, 7.716, 14.541], [-2.754, 6.425, 14.572], [-3.372, 9.785, 14.626], [-0.145, 1.818, 15.236], [-6.204, 3.951, 15.297], [-1.464, 8.44, 15.352], [-7.482, 10.394, 15.312], [-0.836, 5.089, 15.339], [-6.87, 7.13, 15.4], [-9.518, 6.47, 15.871], [1.827, 5.788, 15.923], [-3.526, 4.499, 15.894], [-2.822, 1.136, 15.908], [-4.138, 7.817, 16.028], [-8.857, 3.202, 15.896], [-10.858, 4.388, 16.769], [0.529, 3.681, 16.809], [-4.83, 2.426, 16.766], [-0.136, 7.015, 16.835], [-5.478, 5.741, 16.869], [-6.143, 9.057, 16.849], [-7.879, 6.894, 17.717], [-8.503, 10.216, 17.654], [-1.858, 4.878, 17.657], [-1.196, 1.554, 17.707], [-2.45, 8.243, 17.778], [-7.208, 3.59, 17.666], [-9.174, 4.819, 18.539], [-9.827, 8.171, 18.558], [-3.163, 2.844, 18.532], [1.534, 7.412, 18.56], [-3.799, 6.134, 18.577], [-4.468, 9.487, 18.558], [-11.815, 4.111, 19.122], [-0.496, 3.505, 19.145], [-5.826, 2.232, 19.145], [-1.118, 6.721, 19.177], [-6.487, 5.458, 19.166], [-7.155, 8.845, 19.168], [-10.55, 6.228, 19.989], [0.826, 5.529, 20.079], [-4.496, 4.245, 20.043], [0.139, 8.892, 19.932], [-5.194, 7.557, 19.99], [-5.83, 10.91, 20.018], [-8.177, 5.048, 20.883], [-8.823, 8.406, 20.895], [-2.174, 3.032, 20.896], [2.527, 7.716, 20.863], [-2.793, 6.36, 20.908], [-3.476, 9.737, 20.884], [-6.86, 7.159, 21.774], [-7.52, 10.528, 21.773], [-0.827, 5.074, 21.874], [-0.188, 1.837, 21.794], [-1.499, 8.48, 21.736], [-6.178, 3.836, 21.8]]}}, {"contact_face": "(001)", "contact_strains_percent": [3.6, -1.4], "area_angstrom2": 96.1, "formula": "Ga24Ge40In24P53Rh51", "electron_barrier_eV": 1.0, "hole_barrier_eV": 0.74, "interface_energy_J_per_m2": 0.73, "k_mesh": [4, 4, 1], "largest_force_eV_per_angstrom": 0.058, "relaxation_settled": true, "thickest_mixed_layer_angstrom": 1.6, "contact_atoms": 91, "contact_atoms_over_3.6_angstrom_from_the_semiconductors": 53, "structure_from_the_learned_potential": {"lattice_angstrom": [[4.002, 8.004, 0.0], [-8.004, 8.004, 0.0], [-2.141, 6.96, 38.008]], "species": ["Rh", "Rh", "Rh", "Rh", "Rh", "Ge", "Ge", "Ge", "Ge", "Ge", "Ge", "Ge", "Ge", "Ge", "Ge", "Rh", "Rh", "Rh", "Rh", "Rh", "Rh", "Rh", "Rh", "Rh", "Rh", "P", "P", "P", "P", "P", "P", "In", "In", "In", "In", "In", "In", "P", "P", "P", "P", "P", "P", "Ga", "Ga", "Ga", "Ga", "Ga", "Ga", "P", "P", "P", "P", "P", "P", "In", "In", "In", "In", "In", "In", "P", "P", "P", "P", "P", "P", "Ga", "Ga", "Ga", "Ga", "Ga", "Ga", "P", "P", "P", "P", "P", "P", "In", "In", "In", "In", "In", "In", "P", "P", "P", "P", "P", "P", "Ga", "Ga", "Ga", "Ga", "Ga", "Ga", "P", "P", "P", "P", "P", "P", "In", "In", "In", "In", "In", "In", "P", "P", "P", "P", "P", "P", "Ga", "Ga", "Rh", "Ga", "Ga", "Ga", "P", "Ga", "P", "P", "P", "P", "Rh", "Rh", "Rh", "Rh", "Rh", "Rh", "Rh", "Rh", "Rh", "Rh", "Ge", "Ge", "Ge", "Ge", "Ge", "Ge", "Ge", "Ge", "Ge", "Ge", "Rh", "Rh", "Rh", "Rh", "Rh", "Rh", "Rh", "Rh", "Rh", "Rh", "Ge", "Ge", "Ge", "Ge", "Ge", "Ge", "Ge", "Ge", "Ge", "Ge", "Rh", "Rh", "Rh", "Rh", "Rh", "Rh", "Rh", "Rh", "Rh", "Rh", "Ge", "Ge", "Ge", "Ge", "Ge", "Ge", "Ge", "Ge", "Ge", "Ge", "Rh", "Rh", "Rh", "Rh", "Rh"], "cartesian_positions_angstrom": [[-2.084, 8.834, -15.682], [-1.244, 5.652, -15.631], [-2.893, 11.879, -15.611], [-0.516, 2.528, -15.599], [-3.688, 15.163, -15.609], [-6.456, 9.244, -14.911], [0.862, 4.57, -14.823], [-5.647, 5.994, -14.83], [-0.834, 10.84, -14.7], [0.096, 7.772, -14.722], [-3.888, 8.238, -14.189], [-2.93, 5.249, -13.961], [2.732, 6.747, -13.841], [1.78, 9.884, -13.807], [-4.628, 11.437, -13.764], [-1.78, 7.391, -13.195], [-0.838, 3.929, -13.032], [-3.171, 13.41, -13.038], [0.054, 1.024, -13.035], [-2.519, 10.335, -12.856], [0.232, 11.548, -12.49], [-4.562, 6.459, -12.48], [1.69, 4.984, -12.444], [1.185, 7.87, -12.402], [-5.203, 9.198, -12.416], [-0.373, 6.055, -12.016], [1.12, 2.831, -12.018], [-6.723, 7.416, -11.903], [-1.763, 12.222, -11.64], [-3.151, 8.328, -11.585], [-2.048, 3.751, -11.052], [2.026, 6.336, -10.105], [1.993, 9.389, -10.118], [-2.01, 10.068, -9.967], [-5.986, 6.072, -9.754], [-6.047, 9.934, -9.775], [-1.84, 5.904, -9.736], [0.026, 9.961, -8.431], [-0.112, 1.912, -8.356], [-4.073, 14.018, -8.351], [-3.99, 10.075, -8.332], [-3.932, 6.074, -8.299], [0.179, 6.031, -8.27], [-3.994, 3.975, -7.078], [-3.98, 8.063, -6.994], [-4.028, 12.049, -7.007], [0.0, -0.012, -7.0], [0.001, 3.975, -7.056], [-0.003, 8.027, -7.016], [-1.995, 12.01, -5.742], [-5.994, 8.004, -5.713], [-6.017, 11.992, -5.711], [2.0, 8.012, -5.699], [-2.005, 3.995, -5.742], [-1.989, 8.013, -5.702], [-2.001, 10.005, -4.164], [-6.003, 6.003, -4.164], [-6.003, 10.005, -4.164], [2.001, 6.003, -4.164], [-2.001, 2.001, -4.164], [-2.001, 6.003, -4.164], [0.0, 10.005, -2.616], [-4.002, 6.003, -2.616], [-4.002, 10.005, -2.616], [-4.002, 14.007, -2.616], [0.0, 2.001, -2.616], [0.0, 6.003, -2.616], [-4.002, 4.002, -1.308], [-4.002, 8.004, -1.308], [-4.002, 12.006, -1.308], [0.0, 0.0, -1.308], [0.0, 4.002, -1.308], [0.0, 8.004, -1.308], [-2.001, 12.006, 0.0], [-6.003, 8.004, 0.0], [-6.003, 12.006, 0.0], [2.001, 8.004, 0.0], [-2.001, 4.002, 0.0], [-2.001, 8.004, 0.0], [-2.001, 10.005, 1.549], [-6.003, 6.003, 1.549], [-6.003, 10.005, 1.549], [2.001, 6.003, 1.549], [-2.001, 2.001, 1.549], [-2.001, 6.003, 1.549], [0.0, 10.005, 3.098], [-4.002, 6.003, 3.098], [-4.002, 10.005, 3.098], [-4.002, 14.007, 3.098], [0.0, 2.001, 3.098], [0.0, 6.003, 3.098], [-4.002, 4.002, 4.406], [-4.002, 8.004, 4.406], [-4.002, 12.006, 4.406], [0.0, 0.0, 4.406], [0.0, 4.002, 4.406], [0.0, 8.004, 4.406], [-1.991, 11.977, 5.74], [-5.994, 7.986, 5.715], [-6.008, 11.982, 5.709], [1.998, 8.046, 5.683], [-2.01, 4.013, 5.706], [-1.998, 8.004, 5.719], [1.92, 6.034, 7.173], [-6.076, 9.975, 7.272], [-5.894, 5.992, 7.285], [1.881, 10.032, 7.274], [-1.925, 6.005, 7.277], [-1.997, 9.972, 7.327], [-4.016, 14.036, 8.638], [-4.072, 9.913, 8.816], [-0.093, 2.14, 8.792], [-3.87, 5.786, 8.865], [0.039, 6.068, 8.852], [-0.037, 9.939, 8.927], [-4.063, 12.03, 9.793], [3.804, 8.041, 9.827], [-3.378, 3.835, 10.194], [0.034, 4.14, 10.242], [-0.33, 7.992, 10.311], [-1.628, 11.731, 10.779], [-3.409, 6.041, 11.027], [-3.797, 9.154, 11.167], [-6.385, 8.157, 11.36], [-5.738, 11.824, 11.448], [2.0, 7.324, 11.455], [-2.426, 2.572, 11.807], [-2.113, 7.61, 12.066], [-1.507, 4.653, 12.167], [-0.644, 1.067, 12.265], [-3.474, 11.41, 12.27], [-3.774, 14.363, 12.289], [-4.888, 6.913, 12.601], [0.635, 8.676, 12.756], [-5.904, 9.952, 12.757], [1.497, 5.506, 12.742], [-0.24, 11.65, 12.922], [-1.627, 9.704, 13.524], [0.02, 3.242, 13.582], [-2.237, 13.015, 13.688], [-0.692, 6.446, 13.696], [-7.154, 8.028, 13.915], [-3.262, 7.462, 14.437], [-4.198, 10.629, 14.526], [-4.953, 13.839, 14.561], [-2.531, 4.282, 14.591], [2.233, 8.998, 14.626], [1.738, 3.767, 15.299], [-4.595, 5.452, 15.382], [0.968, 6.946, 15.392], [-5.354, 8.481, 15.381], [0.14, 10.15, 15.385], [-3.412, 12.577, 15.975], [3.785, 7.695, 16.089], [-1.031, 2.923, 15.943], [-1.821, 6.224, 16.037], [-2.619, 9.382, 15.91], [-6.084, 6.637, 16.94], [-6.908, 9.851, 16.838], [0.264, 5.025, 16.856], [-0.528, 8.285, 16.873], [-1.296, 11.493, 16.853], [-3.494, 5.692, 17.776], [-4.304, 8.896, 17.679], [-5.125, 12.043, 17.652], [2.023, 7.223, 17.777], [1.262, 10.448, 17.67], [-2.236, 7.874, 18.601], [-3.016, 10.995, 18.554], [-3.82, 14.126, 18.591], [-0.633, 1.345, 18.549], [-1.407, 4.446, 18.571], [-5.008, 7.03, 19.22], [-5.824, 10.159, 19.162], [1.38, 5.241, 19.162], [0.541, 8.611, 19.186], [-0.198, 11.742, 19.202], [-2.266, 12.898, 20.058], [-7.122, 8.08, 20.052], [0.068, 3.192, 20.093], [-0.781, 6.42, 19.957], [-1.529, 9.724, 20.106], [-3.283, 7.53, 20.949], [-4.112, 10.696, 20.859], [-4.907, 13.82, 20.857], [2.262, 9.027, 20.852], [-2.503, 4.218, 20.925], [-4.592, 5.445, 21.783], [-5.421, 8.63, 21.801], [1.794, 3.71, 21.782], [0.948, 6.854, 21.65], [0.193, 10.136, 21.849]]}, "structure_relaxed_in_r2scan": {"lattice_angstrom": [[4.002, 8.004, 0.0], [-8.004, 8.004, 0.0], [-2.193, 6.942, 38.014]], "species": ["Rh", "Rh", "Rh", "Rh", "Rh", "Ge", "Ge", "Ge", "Ge", "Ge", "Ge", "Ge", "Ge", "Ge", "Ge", "Rh", "Rh", "Rh", "Rh", "Rh", "Rh", "Rh", "Rh", "Rh", "Rh", "P", "P", "P", "P", "P", "P", "In", "In", "In", "In", "In", "In", "P", "P", "P", "P", "P", "P", "Ga", "Ga", "Ga", "Ga", "Ga", "Ga", "P", "P", "P", "P", "P", "P", "In", "In", "In", "In", "In", "In", "P", "P", "P", "P", "P", "P", "Ga", "Ga", "Ga", "Ga", "Ga", "Ga", "P", "P", "P", "P", "P", "P", "In", "In", "In", "In", "In", "In", "P", "P", "P", "P", "P", "P", "Ga", "Ga", "Ga", "Ga", "Ga", "Ga", "P", "P", "P", "P", "P", "P", "In", "In", "In", "In", "In", "In", "P", "P", "P", "P", "P", "P", "Ga", "Ga", "Rh", "Ga", "Ga", "Ga", "P", "Ga", "P", "P", "P", "P", "Rh", "Rh", "Rh", "Rh", "Rh", "Rh", "Rh", "Rh", "Rh", "Rh", "Ge", "Ge", "Ge", "Ge", "Ge", "Ge", "Ge", "Ge", "Ge", "Ge", "Rh", "Rh", "Rh", "Rh", "Rh", "Rh", "Rh", "Rh", "Rh", "Rh", "Ge", "Ge", "Ge", "Ge", "Ge", "Ge", "Ge", "Ge", "Ge", "Ge", "Rh", "Rh", "Rh", "Rh", "Rh", "Rh", "Rh", "Rh", "Rh", "Rh", "Ge", "Ge", "Ge", "Ge", "Ge", "Ge", "Ge", "Ge", "Ge", "Ge", "Rh", "Rh", "Rh", "Rh", "Rh"], "cartesian_positions_angstrom": [[-1.991, 8.847, -15.719], [-1.18, 5.646, -15.658], [-2.828, 11.973, -15.622], [-0.453, 2.567, -15.613], [-3.584, 15.119, -15.628], [-6.437, 9.268, -15.018], [0.882, 4.58, -14.811], [-5.532, 6.032, -14.801], [-0.765, 10.86, -14.761], [0.205, 7.777, -14.78], [-3.809, 8.356, -14.181], [-2.849, 5.295, -13.946], [2.811, 6.727, -13.868], [1.831, 9.902, -13.816], [-4.589, 11.499, -13.803], [-1.705, 7.445, -13.273], [-0.84, 3.953, -12.987], [-3.112, 13.447, -13.036], [0.127, 1.055, -13.057], [-2.467, 10.378, -12.948], [0.268, 11.57, -12.529], [-4.504, 6.522, -12.452], [1.685, 5.009, -12.445], [1.262, 7.852, -12.437], [-5.15, 9.261, -12.391], [-0.335, 6.144, -11.97], [1.159, 2.852, -12.073], [-6.672, 7.458, -11.885], [-1.725, 12.215, -11.618], [-3.062, 8.361, -11.618], [-2.064, 3.719, -11.046], [2.008, 6.415, -10.088], [1.958, 9.377, -10.089], [-2.011, 10.081, -9.945], [-6.004, 6.05, -9.763], [-6.024, 9.936, -9.782], [-1.842, 5.905, -9.766], [0.013, 9.952, -8.398], [-0.102, 1.919, -8.37], [-4.091, 14.01, -8.366], [-3.987, 10.06, -8.315], [-3.935, 6.062, -8.318], [0.161, 6.002, -8.262], [-4.006, 3.974, -7.074], [-3.998, 8.036, -6.994], [-4.051, 12.045, -7.006], [-0.011, -0.015, -7.009], [-0.009, 3.962, -7.051], [-0.026, 8.008, -7.009], [-2.012, 12.013, -5.743], [-6.009, 8.003, -5.714], [-6.033, 11.991, -5.704], [1.988, 8.01, -5.704], [-2.014, 3.994, -5.738], [-2.01, 8.007, -5.696], [-2.001, 10.005, -4.164], [-6.003, 6.003, -4.164], [-6.003, 10.005, -4.164], [2.001, 6.003, -4.164], [-2.001, 2.001, -4.164], [-2.001, 6.003, -4.164], [0.0, 10.005, -2.616], [-4.002, 6.003, -2.616], [-4.002, 10.005, -2.616], [-4.002, 14.007, -2.616], [0.0, 2.001, -2.616], [0.0, 6.003, -2.616], [-4.002, 4.002, -1.308], [-4.002, 8.004, -1.308], [-4.002, 12.006, -1.308], [0.0, 0.0, -1.308], [0.0, 4.002, -1.308], [0.0, 8.004, -1.308], [-2.001, 12.006, 0.0], [-6.003, 8.004, 0.0], [-6.003, 12.006, 0.0], [2.001, 8.004, 0.0], [-2.001, 4.002, 0.0], [-2.001, 8.004, 0.0], [-2.001, 10.005, 1.549], [-6.003, 6.003, 1.549], [-6.003, 10.005, 1.549], [2.001, 6.003, 1.549], [-2.001, 2.001, 1.549], [-2.001, 6.003, 1.549], [0.0, 10.005, 3.098], [-4.002, 6.003, 3.098], [-4.002, 10.005, 3.098], [-4.002, 14.007, 3.098], [0.0, 2.001, 3.098], [0.0, 6.003, 3.098], [-4.002, 4.002, 4.406], [-4.002, 8.004, 4.406], [-4.002, 12.006, 4.406], [0.0, 0.0, 4.406], [0.0, 4.002, 4.406], [0.0, 8.004, 4.406], [-1.992, 11.982, 5.741], [-5.992, 7.994, 5.713], [-6.009, 11.974, 5.716], [1.994, 8.042, 5.682], [-2.01, 4.012, 5.71], [-2.0, 8.01, 5.722], [1.921, 6.025, 7.17], [-6.054, 9.969, 7.29], [-5.897, 6.001, 7.271], [1.866, 10.022, 7.269], [-1.916, 6.007, 7.278], [-1.99, 9.981, 7.332], [-4.014, 14.072, 8.634], [-4.044, 9.934, 8.86], [-0.102, 2.115, 8.784], [-3.882, 5.801, 8.856], [0.046, 6.088, 8.858], [-0.04, 9.943, 8.942], [-4.141, 12.068, 9.783], [3.774, 8.041, 9.873], [-3.483, 3.856, 10.218], [-0.064, 4.129, 10.179], [-0.35, 7.992, 10.337], [-1.697, 11.817, 10.97], [-3.417, 6.112, 10.988], [-3.765, 9.226, 11.265], [-6.368, 8.183, 11.366], [-5.895, 11.794, 11.391], [2.043, 7.278, 11.479], [-2.489, 2.576, 11.821], [-2.112, 7.61, 12.1], [-1.525, 4.641, 12.156], [-0.643, 1.103, 12.283], [-3.699, 11.531, 12.252], [-3.767, 14.421, 12.316], [-4.881, 6.95, 12.614], [0.672, 8.65, 12.744], [-5.943, 9.979, 12.781], [1.491, 5.46, 12.773], [-0.201, 11.636, 12.991], [-1.568, 9.658, 13.608], [-0.003, 3.248, 13.631], [-2.226, 12.987, 13.677], [-0.679, 6.426, 13.707], [-7.106, 8.043, 13.931], [-3.242, 7.462, 14.462], [-4.151, 10.647, 14.565], [-4.936, 13.835, 14.586], [-2.488, 4.315, 14.631], [2.259, 9.002, 14.677], [1.758, 3.775, 15.329], [-4.583, 5.428, 15.398], [1.006, 6.916, 15.397], [-5.314, 8.517, 15.404], [0.182, 10.179, 15.406], [-3.386, 12.592, 15.982], [3.835, 7.68, 16.084], [-1.006, 2.956, 15.974], [-1.791, 6.237, 16.049], [-2.579, 9.371, 15.932], [-6.031, 6.653, 16.957], [-6.882, 9.866, 16.852], [0.294, 5.04, 16.89], [-0.468, 8.282, 16.882], [-1.271, 11.501, 16.869], [-3.492, 5.695, 17.773], [-4.301, 8.894, 17.695], [-5.119, 12.067, 17.664], [2.042, 7.245, 17.772], [1.266, 10.446, 17.676], [-2.218, 7.863, 18.593], [-3.012, 10.988, 18.563], [-3.809, 14.154, 18.577], [-0.622, 1.368, 18.551], [-1.408, 4.477, 18.579], [-4.99, 7.031, 19.235], [-5.818, 10.18, 19.166], [1.385, 5.281, 19.182], [0.563, 8.609, 19.213], [-0.202, 11.727, 19.183], [-2.262, 12.906, 20.038], [-7.115, 8.087, 20.038], [0.08, 3.218, 20.09], [-0.76, 6.442, 19.97], [-1.528, 9.714, 20.102], [-3.243, 7.506, 20.956], [-4.099, 10.702, 20.847], [-4.862, 13.841, 20.834], [2.295, 9.062, 20.87], [-2.482, 4.221, 20.864], [-4.553, 5.363, 21.765], [-5.392, 8.637, 21.803], [1.819, 3.712, 21.808], [0.985, 6.844, 21.692], [0.199, 10.207, 21.842]]}}, {"contact_face": "(100)", "contact_strains_percent": [-1.5, -4.8], "area_angstrom2": 80.1, "formula": "Ga20Ge32In22P45Rh41", "electron_barrier_eV": 0.72, "hole_barrier_eV": 1.01, "interface_energy_J_per_m2": 0.71, "k_mesh": [4, 4, 1], "largest_force_eV_per_angstrom": 0.072, "relaxation_settled": true, "thickest_mixed_layer_angstrom": 1.8, "contact_atoms": 73, "contact_atoms_over_3.6_angstrom_from_the_semiconductors": 48, "structure_from_the_learned_potential": {"lattice_angstrom": [[4.002, 8.004, 0.0], [-8.004, 4.002, 0.0], [-0.538, -4.083, 37.522]], "species": ["Rh", "Rh", "Rh", "Rh", "Rh", "Rh", "Rh", "Rh", "Ge", "Ge", "Ge", "Ge", "Ge", "Ge", "Ge", "Ge", "Rh", "Rh", "Rh", "Rh", "Rh", "Rh", "Rh", "Rh", "P", "P", "P", "In", "P", "P", "In", "In", "Rh", "In", "In", "In", "P", "P", "P", "P", "P", "Ga", "Ga", "Ga", "Ga", "Ga", "P", "P", "P", "P", "P", "In", "In", "In", "In", "In", "P", "P", "P", "P", "P", "Ga", "Ga", "Ga", "Ga", "Ga", "P", "P", "P", "P", "P", "In", "In", "In", "In", "In", "P", "P", "P", "P", "P", "Ga", "Ga", "Ga", "Ga", "Ga", "P", "P", "P", "P", "P", "In", "In", "In", "In", "In", "P", "P", "P", "P", "P", "Ga", "Ga", "Ga", "Ga", "Ga", "P", "P", "P", "In", "P", "P", "Rh", "Rh", "Rh", "Rh", "Rh", "Rh", "Rh", "Rh", "Ge", "Ge", "Ge", "Ge", "Ge", "Ge", "Ge", "Ge", "Rh", "Rh", "Rh", "Rh", "Rh", "Rh", "Rh", "Rh", "Ge", "Ge", "Ge", "Ge", "Ge", "Ge", "Ge", "Ge", "Rh", "Rh", "Rh", "Rh", "Rh", "Rh", "Rh", "Rh", "Ge", "Ge", "Ge", "Ge", "Ge", "Ge", "Ge", "Ge"], "cartesian_positions_angstrom": [[-3.013, 7.208, -15.809], [-0.072, 8.164, -15.811], [-5.976, 6.24, -15.786], [-3.713, 4.247, -15.779], [-0.948, 1.216, -15.761], [-2.693, 11.321, -15.758], [2.337, 6.344, -15.747], [-0.733, 5.26, -15.715], [-2.979, 2.033, -14.671], [-4.963, 8.214, -14.609], [-2.011, 9.194, -14.612], [0.035, 3.151, -14.589], [0.526, 6.61, -14.034], [-5.46, 4.661, -13.999], [-2.493, 5.552, -13.99], [3.52, 7.657, -13.953], [-3.125, 7.741, -12.918], [-3.548, 3.519, -12.888], [-6.159, 6.871, -12.871], [-0.324, 8.62, -12.797], [-2.549, 10.86, -12.748], [2.431, 5.767, -12.681], [-0.304, 4.739, -12.631], [-1.085, 1.816, -12.617], [1.69, 8.003, -11.904], [-1.286, 6.807, -11.836], [-7.123, 4.981, -11.784], [-4.115, 5.706, -11.516], [-1.912, 3.729, -11.3], [1.34, 4.236, -11.086], [-3.537, 9.264, -10.833], [-4.773, 2.395, -10.794], [-6.17, 6.218, -10.063], [1.869, 6.488, -9.681], [-1.769, 1.684, -9.646], [-1.942, 5.849, -9.501], [-4.308, 6.053, -8.498], [-3.942, 9.972, -8.41], [-4.02, 2.026, -8.405], [0.305, 1.995, -8.343], [0.027, 5.995, -8.068], [-4.044, 4.061, -7.126], [-4.074, 7.989, -7.094], [0.126, 0.016, -7.053], [0.031, 3.899, -6.924], [-0.062, 8.072, -6.948], [-5.949, 3.984, -5.703], [2.025, 3.995, -5.677], [2.043, 8.022, -5.764], [-2.043, 4.001, -5.754], [-2.078, 8.015, -5.724], [-2.001, 10.005, -4.164], [-6.003, 6.003, -4.164], [2.001, 6.003, -4.164], [-2.001, 2.001, -4.164], [-2.001, 6.003, -4.164], [0.0, 10.005, -2.616], [-4.002, 6.003, -2.616], [-4.002, 10.005, -2.616], [0.0, 2.001, -2.616], [0.0, 6.003, -2.616], [-4.002, 4.002, -1.308], [-4.002, 8.004, -1.308], [0.0, 0.0, -1.308], [0.0, 4.002, -1.308], [0.0, 8.004, -1.308], [-6.003, 4.002, 0.0], [2.001, 4.002, 0.0], [2.001, 8.004, 0.0], [-2.001, 4.002, 0.0], [-2.001, 8.004, 0.0], [-2.001, 10.005, 1.549], [-6.003, 6.003, 1.549], [2.001, 6.003, 1.549], [-2.001, 2.001, 1.549], [-2.001, 6.003, 1.549], [0.0, 10.005, 3.098], [-4.002, 6.003, 3.098], [-4.002, 10.005, 3.098], [0.0, 2.001, 3.098], [0.0, 6.003, 3.098], [-4.002, 4.002, 4.406], [-4.002, 8.004, 4.406], [0.0, 0.0, 4.406], [0.0, 4.002, 4.406], [0.0, 8.004, 4.406], [-6.005, 4.026, 5.737], [1.967, 4.012, 5.714], [2.001, 8.004, 5.717], [-1.99, 3.991, 5.718], [-1.974, 7.961, 5.708], [-1.949, 9.979, 7.209], [-1.98, 1.998, 7.262], [1.939, 6.01, 7.267], [-1.996, 5.966, 7.288], [-6.067, 6.051, 7.294], [-3.988, 9.768, 8.668], [-4.023, 6.043, 8.754], [-3.963, 2.061, 8.826], [-0.064, 1.903, 8.889], [-0.016, 6.198, 8.904], [-3.988, 11.742, 9.827], [-4.098, 4.048, 10.027], [-3.794, 7.938, 10.158], [-0.009, 8.218, 10.245], [0.442, 5.461, 11.082], [-6.091, 4.071, 11.227], [2.126, 7.524, 11.318], [-2.441, 5.083, 11.389], [-0.242, 2.505, 11.429], [-1.959, 8.567, 11.78], [-5.034, 7.476, 12.1], [0.073, 7.646, 12.856], [2.209, 5.657, 12.851], [-2.93, 6.715, 12.918], [-6.187, 5.579, 12.923], [-2.47, 10.647, 12.927], [-3.705, 3.924, 12.964], [-0.899, 4.661, 12.976], [-1.116, 0.561, 13.145], [-0.541, 9.766, 14.002], [-3.759, 8.867, 14.044], [-1.838, 2.676, 14.075], [1.147, 3.758, 14.096], [-1.225, 6.341, 14.736], [-7.258, 4.223, 14.742], [-4.286, 5.37, 14.752], [1.724, 7.208, 14.786], [2.443, 5.09, 15.828], [-2.466, 10.139, 15.847], [-0.609, 4.124, 15.855], [-3.553, 3.147, 15.877], [-3.218, 7.272, 15.868], [-6.294, 6.204, 15.891], [-0.198, 8.232, 15.898], [-1.235, 1.173, 15.97], [3.522, 7.016, 17.029], [0.472, 6.026, 17.028], [-5.523, 4.081, 17.025], [-2.548, 5.096, 17.005], [-1.998, 8.568, 17.676], [-5.022, 7.552, 17.663], [-3.014, 1.563, 17.69], [-0.036, 2.557, 17.682], [-2.705, 10.732, 18.806], [2.264, 5.713, 18.785], [-3.739, 3.72, 18.792], [-0.777, 4.699, 18.784], [-3.044, 6.637, 18.819], [-6.05, 5.635, 18.835], [-0.032, 7.613, 18.825], [-1.033, 0.602, 18.86], [-3.749, 8.806, 19.947], [1.228, 3.807, 19.956], [-0.744, 9.772, 19.96], [-1.776, 2.742, 19.955], [-1.274, 6.262, 20.594], [-4.252, 5.291, 20.599], [1.743, 7.254, 20.609], [-7.255, 4.307, 20.627]]}, "structure_relaxed_in_r2scan": {"lattice_angstrom": [[4.002, 8.004, 0.0], [-8.004, 4.002, 0.0], [-0.532, -4.157, 37.46]], "species": ["Rh", "Rh", "Rh", "Rh", "Rh", "Rh", "Rh", "Rh", "Ge", "Ge", "Ge", "Ge", "Ge", "Ge", "Ge", "Ge", "Rh", "Rh", "Rh", "Rh", "Rh", "Rh", "Rh", "Rh", "P", "P", "P", "In", "P", "P", "In", "In", "Rh", "In", "In", "In", "P", "P", "P", "P", "P", "Ga", "Ga", "Ga", "Ga", "Ga", "P", "P", "P", "P", "P", "In", "In", "In", "In", "In", "P", "P", "P", "P", "P", "Ga", "Ga", "Ga", "Ga", "Ga", "P", "P", "P", "P", "P", "In", "In", "In", "In", "In", "P", "P", "P", "P", "P", "Ga", "Ga", "Ga", "Ga", "Ga", "P", "P", "P", "P", "P", "In", "In", "In", "In", "In", "P", "P", "P", "P", "P", "Ga", "Ga", "Ga", "Ga", "Ga", "P", "P", "P", "In", "P", "P", "Rh", "Rh", "Rh", "Rh", "Rh", "Rh", "Rh", "Rh", "Ge", "Ge", "Ge", "Ge", "Ge", "Ge", "Ge", "Ge", "Rh", "Rh", "Rh", "Rh", "Rh", "Rh", "Rh", "Rh", "Ge", "Ge", "Ge", "Ge", "Ge", "Ge", "Ge", "Ge", "Rh", "Rh", "Rh", "Rh", "Rh", "Rh", "Rh", "Rh", "Ge", "Ge", "Ge", "Ge", "Ge", "Ge", "Ge", "Ge"], "cartesian_positions_angstrom": [[-3.027, 7.273, -15.797], [-0.114, 8.228, -15.796], [-6.002, 6.295, -15.753], [-3.776, 4.3, -15.729], [-1.043, 1.251, -15.708], [-2.74, 11.397, -15.715], [2.291, 6.409, -15.735], [-0.77, 5.324, -15.699], [-3.049, 2.106, -14.634], [-4.983, 8.248, -14.617], [-2.038, 9.256, -14.606], [-0.012, 3.175, -14.607], [0.485, 6.66, -14.036], [-5.5, 4.723, -13.972], [-2.515, 5.611, -13.97], [3.446, 7.686, -13.936], [-3.138, 7.818, -12.93], [-3.604, 3.619, -12.82], [-6.197, 6.886, -12.862], [-0.278, 8.692, -12.752], [-2.611, 10.931, -12.764], [2.39, 5.786, -12.708], [-0.338, 4.752, -12.655], [-1.274, 1.782, -12.478], [1.634, 7.912, -11.801], [-1.313, 6.87, -11.836], [-7.207, 5.051, -11.796], [-4.14, 5.844, -11.492], [-1.939, 3.829, -11.296], [1.281, 4.254, -11.094], [-3.601, 9.342, -10.869], [-4.86, 2.451, -10.786], [-6.26, 6.252, -10.069], [1.826, 6.418, -9.633], [-1.787, 1.733, -9.686], [-1.915, 5.884, -9.507], [-4.289, 6.042, -8.526], [-3.965, 9.982, -8.403], [-4.022, 2.029, -8.423], [0.256, 1.954, -8.321], [-0.002, 6.001, -8.003], [-4.025, 4.068, -7.142], [-4.068, 7.974, -7.119], [0.102, -0.006, -7.037], [0.029, 3.876, -6.914], [-0.059, 8.103, -6.932], [-5.946, 3.983, -5.71], [2.034, 3.989, -5.681], [2.034, 8.019, -5.744], [-2.043, 3.999, -5.744], [-2.084, 8.019, -5.72], [-2.001, 10.005, -4.164], [-6.003, 6.003, -4.164], [2.001, 6.003, -4.164], [-2.001, 2.001, -4.164], [-2.001, 6.003, -4.164], [0.0, 10.005, -2.616], [-4.002, 6.003, -2.616], [-4.002, 10.005, -2.616], [0.0, 2.001, -2.616], [0.0, 6.003, -2.616], [-4.002, 4.002, -1.308], [-4.002, 8.004, -1.308], [0.0, 0.0, -1.308], [0.0, 4.002, -1.308], [0.0, 8.004, -1.308], [-6.003, 4.002, 0.0], [2.001, 4.002, 0.0], [2.001, 8.004, 0.0], [-2.001, 4.002, 0.0], [-2.001, 8.004, 0.0], [-2.001, 10.005, 1.549], [-6.003, 6.003, 1.549], [2.001, 6.003, 1.549], [-2.001, 2.001, 1.549], [-2.001, 6.003, 1.549], [0.0, 10.005, 3.098], [-4.002, 6.003, 3.098], [-4.002, 10.005, 3.098], [0.0, 2.001, 3.098], [0.0, 6.003, 3.098], [-4.002, 4.002, 4.406], [-4.002, 8.004, 4.406], [0.0, 0.0, 4.406], [0.0, 4.002, 4.406], [0.0, 8.004, 4.406], [-6.0, 4.033, 5.734], [1.968, 4.036, 5.707], [2.003, 8.007, 5.711], [-1.987, 3.99, 5.724], [-1.971, 7.964, 5.691], [-1.922, 9.973, 7.2], [-1.96, 1.986, 7.282], [1.948, 6.025, 7.29], [-1.962, 5.98, 7.288], [-6.075, 6.073, 7.286], [-3.954, 9.794, 8.655], [-4.012, 6.12, 8.714], [-3.954, 2.056, 8.825], [-0.036, 1.921, 8.901], [-0.006, 6.238, 8.918], [-3.93, 11.761, 9.834], [-4.097, 4.107, 9.895], [-3.784, 7.99, 10.182], [0.051, 8.221, 10.309], [0.369, 5.489, 11.123], [-6.009, 4.065, 11.212], [2.201, 7.531, 11.269], [-2.569, 5.019, 11.46], [-0.223, 2.508, 11.477], [-2.003, 8.537, 11.826], [-5.12, 7.552, 12.073], [-0.042, 7.619, 12.898], [2.155, 5.705, 12.863], [-3.077, 6.659, 12.935], [-6.148, 5.577, 12.924], [-2.458, 10.642, 12.904], [-3.705, 3.805, 13.042], [-0.967, 4.638, 12.978], [-1.184, 0.576, 13.166], [-0.605, 9.724, 14.072], [-3.8, 8.877, 14.032], [-1.86, 2.669, 14.159], [1.101, 3.78, 14.103], [-1.304, 6.339, 14.758], [-7.294, 4.229, 14.727], [-4.319, 5.327, 14.795], [1.667, 7.225, 14.826], [2.41, 5.092, 15.823], [-2.517, 10.126, 15.838], [-0.642, 4.12, 15.874], [-3.609, 3.105, 15.921], [-3.289, 7.275, 15.876], [-6.34, 6.21, 15.888], [-0.253, 8.218, 15.951], [-1.258, 1.171, 15.992], [3.481, 7.01, 17.006], [0.428, 6.021, 17.016], [-5.578, 4.077, 17.006], [-2.601, 5.087, 16.985], [-2.062, 8.558, 17.682], [-5.072, 7.557, 17.663], [-3.051, 1.527, 17.727], [-0.065, 2.547, 17.697], [-2.742, 10.73, 18.787], [2.228, 5.72, 18.775], [-3.788, 3.704, 18.777], [-0.831, 4.687, 18.765], [-3.094, 6.63, 18.821], [-6.072, 5.633, 18.829], [-0.1, 7.583, 18.842], [-1.061, 0.58, 18.859], [-3.797, 8.811, 19.928], [1.184, 3.803, 19.904], [-0.785, 9.756, 19.934], [-1.812, 2.726, 19.906], [-1.32, 6.242, 20.588], [-4.286, 5.278, 20.593], [1.692, 7.241, 20.62], [-7.289, 4.289, 20.625]]}}], "notes_on_the_results": {"notes": ["in cells 1, 2 and 3 the two interfaces together are rich in the semiconductor's anions, as the search could choose among a face's endings and add atoms; a real contact with fewer to draw on could have another barrier", "in 3 of its 4 cells the two crystals have mixed, so the interface isn't abrupt: the barrier there is that of the mixed layer found, and not of the contact's own crystal and face, and the interface energy includes the heat of that reaction, as far as this thin cell and short search let it go", "the search could add or remove atoms at the chemical potentials given, as if from a reservoir, and the interface energy includes what that gained; had the two crystals been their only source, with pure elements left over or the alloy's proportions shifted, the same cells would give 1.36 J/m², or less if those elements reacted in turn", "the learned potential has this contact's own cell up to 4% from r²SCAN's, so its choice of cells, and the strain energy that the interface energy rests on, are less sure", "along (001) this ordered alloy is a stack of pure planes, and the search tried only three of each face's four endings, so which parent compound's layer meets the contact, and a surplus of up to a plane, may come from that limit or from only a slight preference"]}, "run_times": ["structure search with the learned potential PET-MAD, 5 runs (160 to 228 atoms): 491 to 1,118 s each on 16 vCPUs (AMD EPYC, Intel Xeon).", "r²SCAN relaxation in our DFT code, 2 runs (213 to 228 atoms): 324 to 326 s each on 60 vCPUs (Intel Xeon).", "r²SCAN single point in our DFT code (213 atoms): 1,208 s on 60 vCPUs (Intel Xeon).", "r²SCAN single point in our DFT code, 3 runs (160 to 228 atoms): 134 to 284 s each on 60 vCPUs (Intel Xeon).", "r²SCAN relaxation in our DFT code, 2 runs (160 to 192 atoms): 501 to 750 s each on 16 vCPUs (Intel Xeon)."]}